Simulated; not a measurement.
{"formula": "Li2B10H10", "space_group": "P6_422", "property": "relaxed structure and formation energy", "method": {"name": "r²SCAN", "program": "dft", "known_error": "On compounds other than oxides and halides in our tests, it missed measured formation enthalpies by 0.06 eV per atom and volumes by 1.6% on average. Its competing phases and elements may have used any of our builds. Put on one zero, their energies agreed within 0.13 meV per atom in nine of ten, but about one magnetic run in fifty ended in another state."}, "notes": ["A learned potential took the relaxation's first steps, and DFT finished it. No distortion of lower symmetry was looked for, except any that an order of spins or orbitals brings, so the crystal may be unstable against one.", "The hull is built from a list of measured and predicted phases of these elements, in the same method. Most of those were relaxed by a learned potential and then loosely by DFT, which in a few left the potential's cell as it was.", "The formation energy leaves out zero-point energy, which matters with so much hydrogen.", "A label such as B1 counts that element's sites, in the structure's order.", "The formation energy is relative to bcc Li, α-rhombohedral B and H₂ molecules.", "Our list of phases has no other structure of this formula, so none was compared.", "The gap in r²SCAN is typically 20 to 30% too narrow, by our tests."], "structure": {"cell": {"a": 7.033, "c": 14.694}, "sites": [["Li", "6f", 0.5, 0, 0.2446], ["B", "6i", 0.3486, 0.6972, 0], ["B", "12k", 0.1215, 0.4902, 0.2517], ["B", "12k", 0.1245, 0.3925, 0.3668], ["H", "6i", 0.2504, 0.5008, 0], ["H", "12k", 0.0886, 0.2711, 0.6033], ["H", "12k", 0.1931, 0.4626, 0.1823]], "relaxed_in": "r²SCAN", "before_relaxation": {"source": "a measured one, of the deuterated compound, from the Crystallography Open Database", "space_group": "P6_422", "cell": {"a": 7.012, "c": 14.801}, "sites": [["Li", "6f", 0.5, 0, 0.2418], ["B", "6i", 0.3484, 0.6968, 0], ["B", "12k", 0.1226, 0.4908, 0.2522], ["B", "12k", 0.1244, 0.3916, 0.3666], ["H", "6i", 0.2499, 0.4998, 0], ["H", "12k", 0.0863, 0.2676, 0.6032], ["H", "12k", 0.1938, 0.462, 0.183]]}}, "values": {"formation_energy_eV_per_atom": -0.289, "energy_above_hull_meV_per_atom": 63, "cohesive_energy_eV_per_atom": 4.31, "band_gap_eV": 5.32, "gap_is_direct": false, "least_direct_gap_eV": 5.34, "density_g_per_cm3": 1.05, "volume_Å3_per_atom": 9.54, "magnetic_order": "none", "dimensions_of_bonding": 3, "is_polar": false, "nearest_neighbours_Å": {"B–H": 1.2, "Li–H": 2.03}, "neighbours": {"Li": "6 H (2 at 2.03, 2 at 2.04 and 2 at 2.19 Å)", "B1": "1 H at 1.20 Å and 4 B (2 at 1.69 and 2 at 1.70 Å)", "B2 and B3": "1 H at 1.20 Å and 5 B at 1.69 to 1.83 Å", "H1": "1 B at 1.20 Å and 2 Li at 2.19 Å", "H2 and H3": "1 B at 1.20 Å and 1 Li at 2.03 to 2.04 Å"}, "lowest_mixture_of_other_formulas": [{"formula": "Li2B12H12", "space_group": "Pa-3", "share_of_atoms": 0.957, "formation_energy_eV_per_atom": -0.351}, {"formula": "LiH", "space_group": "Fm-3m", "share_of_atoms": 0.026, "formation_energy_eV_per_atom": -0.468, "structure_is_from": "the Materials Project"}, {"formula": "LiB3", "space_group": "P4/mbm", "share_of_atoms": 0.017, "formation_energy_eV_per_atom": -0.275, "structure_is_from": "the Materials Project"}], "energy_above_that_mixture_meV_per_atom": 63}, "measured": ["Measured at 7 K: a = 7.012 Å and c = 14.801 Å (Wu et al., The Journal of Physical Chemistry C, 2015; COD 1518834). That crystal had deuterium in place of hydrogen. The relaxed volume is 0.1% smaller. In the measured cell, the relaxed fractional coordinates put every atom within 0.05 Å of its measured place.", "Measured: volume 9.55 Å³/atom (7 K, diffraction)."], "notes_on_the_results": {"notes": ["Through its 6 H, Li shares corners with 2 Li (Li–H–Li 180°). That count leaves out B.", "The relaxed crystal is itself among the listed phases, one from the Materials Project, and the Materials Project or the COD lists a sample in its space group.", "No moments survive from a start with parallel spins.", "The band gap is indirect, from A to H. The least direct gap lies at a point near k = (0.33, 0.33, 0.39). Here k is in the reciprocal axes of the conventional cell."]}, "run_times": {"relaxation_and_ground_state": ["The learned potential PET-MAD, first guess at the structure, which DFT may not use (66 atoms): 18 s on 4 vCPUs (AMD EPYC).", "r²SCAN single point, 2 runs (66 atoms): 14 s (81 k-points) and 15 s (32 k-points, spin-polarised) on 16 vCPUs (AMD EPYC).", "r²SCAN relaxation (66 atoms, 32 k-points, 8 steps): 20 s on 16 vCPUs (AMD EPYC).", "r²SCAN single point with band energies, 3 runs (66 atoms, 32 k-points): from 12 s (bands at 6 k-points) to 24 s (bands at 28 k-points) on 16 vCPUs (AMD EPYC), summing to 54 s.", "Together these used 29 vCPU-minutes."]}}